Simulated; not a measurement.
{"formula": "La7MnBr12", "space_group": "P-1", "property": "magnetic ground state among collinear orders", "method": {"name": "r²SCAN+rVV10", "program": "dft", "known_error": "On oxides and halides that come out as metals without a U in our tests, it told rightly whether a magnet has a net moment or is an antiferromagnet in 25 of 44, and gave moments to 32 of 38 that have no magnetic order. Its competing phases and elements may have used any of our builds. Put on one zero, their energies agreed within 0.13 meV per atom in nine of ten, but about one magnetic run in fifty ended in another state."}, "notes": ["The moments are spins alone, and a site's is that within a sphere whose radius is about 0.4 of its atom's shortest bond.", "A label such as La4 counts that element's sites, in the structure's order.", "Moments that are too large can reverse the polarisation's sign, as they do in iron.", "In our tests, without rVV10, r²SCAN made most magnetic metals' net moments too large, a few by over half. A weak moment can be several times too large, and even a large one may not be real.", "Without a U, r²SCAN+rVV10 can turn an insulating oxide or halide with moments into a metal."], "caution": "Some of these results are doubtful; see the notes after them.", "values": {"magnetic_order": "ferrimagnetic", "kind_of_order_is_decided_in_this_method": false, "net_moment_μB_per_formula_unit": 0.71, "magnetisation_T": 0.012, "site_moments_μB": {"La4": 0.16, "La2": -0.08, "La6": 0.09, "La7": 0.09, "La1": -0.06, "La3": 0.11, "La5": -0.07, "Mn1": 3.31, "Mn2": -3.23}, "spin_polarisation_at_fermi_level_percent": -7, "list_of_orders": [{"order": "parallel spins", "energy_meV_per_magnetic_atom": 0}, {"order": "spins opposed in 1/6 of the Mn–Mn pairs at 9.53 Å", "energy_meV_per_magnetic_atom": 8.0}, {"order": "the ground state's order (spins opposed in 1/3 of the Mn–Mn pairs at 9.53 Å)", "energy_meV_per_magnetic_atom": 51}, {"order": "spins opposed in all of the Mn–Mn pairs at 9.53 Å", "energy_meV_per_magnetic_atom": 94}]}, "structure": {"cell": {"a": 9.461, "b": 9.558, "c": 16.556, "alpha": 93.18, "beta": 93.55, "gamma": 107.4}, "sites": [["La", "2i", 0.0996, 0.3115, 0.9807], ["La", "2i", 0.128, 0.0471, 0.1625], ["La", "2i", 0.2359, 0.5231, 0.5557], ["La", "2i", 0.239, 0.2374, 0.7606], ["La", "2i", 0.2691, 0.9775, 0.9425], ["La", "2i", 0.3643, 0.451, 0.3344], ["La", "2i", 0.4001, 0.1867, 0.5156], ["Mn", "1a", 0, 0, 0], ["Mn", "1h", 0.5, 0.5, 0.5], ["Br", "2i", 0.0468, 0.7146, 0.1971], ["Br", "2i", 0.0671, 0.4589, 0.3876], ["Br", "2i", 0.1063, 0.1909, 0.5858], ["Br", "2i", 0.1514, 0.9096, 0.7591], ["Br", "2i", 0.1873, 0.6484, 0.9613], ["Br", "2i", 0.2328, 0.3819, 0.1553], ["Br", "2i", 0.2698, 0.1172, 0.3411], ["Br", "2i", 0.3083, 0.8499, 0.5346], ["Br", "2i", 0.3459, 0.5641, 0.7385], ["Br", "2i", 0.4088, 0.3153, 0.9233], ["Br", "2i", 0.4292, 0.04, 0.113], ["Br", "2i", 0.474, 0.7827, 0.3037]], "relaxed_in": "r²SCAN+rVV10", "starting_structure": "a calculated one from the Alexandria database"}, "ground_state": {"method": "r²SCAN+rVV10", "program": "dft", "energy_above_hull_meV_per_atom": 59}, "notes_on_the_results": {"notes": ["By their coarse meshes of k-points, the list's energies can be several meV off.", "The polarisation is averaged over about 0.1 eV, and is negative since it favours the minority spin.", "The crystal's relaxation began in space group R-3 with 20 atoms in the primitive cell, and didn't keep that symmetry.", "The magnetic order is undecided, since the orders that were compared may have ended in different structures or states. The values are for the one that ends lowest. Spins are parallel out to 9.46 Å, and opposed in all of the Mn1–Mn2 pairs at 9.54 Å and in none of the Mn1–Mn1 pairs at 9.56 Å.", "This is the lowest state found from 15 collinear starts. The list's distances and energies, per Mn, are from rougher runs with fewer k-points, on one structure from earlier in the search, far from the final one. With the two compared states relaxed and with the full k-points, this state lies 41 meV per Mn below parallel spins.", "This order ends lower than in the list, after a relaxation that shifts atoms by up to 0.23 Å.", "The spins lie far apart for so large a coupling. So the final difference probably comes from a distortion or a state that only one of the orders reached.", "The minority spin has a gap of 0.21 eV, with the Fermi level within 0.05 eV of its upper edge."]}}